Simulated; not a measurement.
{"formula": "RbPbVO4", "space_group": "P2_1/m", "property": "refractive index and optical absorption", "method": {"name": "r²SCAN by independent particles, moved to HSE06's gap, without excitons, local fields, phonons or spin–orbit coupling", "program": "dft", "known_error": "In our tests on 54 crystals with direct gaps over 1.2 eV, it missed the refractive index measured below the gap by 3% on average, while Abbe numbers were about a quarter too high, and absorption near the edge was often only half the measured."}, "notes": ["If p, d or f levels of Pb form a band edge, spin–orbit coupling mixes them, which can brighten a weak or forbidden transition, though not one that parity forbids, and can shrink the spread between polarisations.", "The onsets share the error of HSE06's gap. In our tests on 35 oxides of early transition metals to which it gave over 4 eV, HSE06's gap was always wider than the measured one, mostly an edge of absorption, by 1.0 eV on average.", "Coordinates of k are in the reciprocal axes of the conventional cell.", "The remaining notes are on the crystal's structure and ground state.", "In a chromate or an alkali metal's vanadate, the gap in r²SCAN can be too wide, as four were by 15 to 23% in our tests.", "With spin–orbit coupling a gap in r²SCAN is usually too narrow, so it needn't be nearer the real one than the gap without."], "caution": "Some of these results are doubtful; see the notes after them.", "structure": {"cell": {"a": 6.451, "b": 5.999, "c": 7.484, "beta": 108.81}, "sites": [["Rb", "2e", 0.2128, 0.25, 0.455], ["Pb", "2e", 0.2828, 0.25, 0.9757], ["V", "2e", 0.7595, 0.25, 0.8192], ["O", "2e", 0.8963, 0.25, 0.6628], ["O", "2e", 0.9503, 0.25, 0.041], ["O", "4f", 0.4058, 0.516, 0.2075]], "relaxed_in": "r²SCAN", "starting_structure": "a calculated one from the Alexandria database"}, "values": {"refractive_index_at_long_wavelengths": 1.9, "electronic_permittivity": 3.6, "refractive_index_at_589_nm": 1.95, "refractive_index_at_589_nm_by_polarisation": {"at 31° from c": 1.9, "along b": 1.94, "at 12° from a": 1.99}, "birefringence_at_long_wavelengths": 0.078, "birefringence_at_589_nm": 0.091, "abbe_number": 25, "onset_of_direct_absorption_at_1_per_μm_eV": 4.9, "onset_above_band_gap_eV": 0.1, "onset_of_direct_absorption_at_10_per_μm_eV": 4.97, "direct_absorption_at_589_nm_per_μm": 0, "efficiency_of_an_ideal_solar_cell_0.5_μm_thick_by_direct_absorption_percent": 0.0}, "ground_state": {"method": "r²SCAN", "program": "dft", "energy_above_hull_meV_per_atom": 11, "magnetic_order": "none"}, "notes_on_the_results": {"notes": ["Every transition is moved up by 0.94 eV, which makes the least direct gap 4.90 eV, as in HSE06. The band gap in HSE06 is 4.80 eV, and without phonons nothing is absorbed between the two.", "The transition across r²SCAN's least direct gap, at a point near k = (0.52, 0.22, −0.27), is weak: its Kane energy 2|p|²/m is 0.09 eV, as a mean over polarisations. The first transition at that point whose mean Kane energy is 1 eV or more lies 0.11 eV higher. But absorption is strong just above that gap, so the transition across the least direct gap doesn't describe the edge.", "Some polarisation reaches 1 per μm at 4.90 eV, and at 5.03 eV all of them do, a spread of 0.13 eV. The first polarisation lies along b and the last nearly perpendicular to the ab plane, 90° apart.", "Up to 12 eV, the mean ε₂, smoothed by 0.1 eV, has peaks of 3.5 at 5.7 eV, 7.8 at 8.4 eV and 1.2 at 11.5 eV.", "Spin–orbit coupling, which is left out, narrows the least direct gap by 0.25 eV, and may move the onsets by as much."]}, "run_times": {"this_property": ["HSE06 single point with band energies (14 atoms, 24 k-points, bands at 6 k-points): 9 s on 16 vCPUs (AMD EPYC).", "r²SCAN single point with independent-particle optics (14 atoms, 60 k-points, 30-point k-mesh for the optics, 124 bands, k·p interpolation between the k-points): 64 s on 4 vCPUs (Intel Xeon).", "r²SCAN single point with independent-particle optics (14 atoms, 60 k-points, 1 k-point for the optics, 39 empty bands): 30 s on 4 vCPUs (Intel Xeon).", "Together these used 8.7 vCPU-minutes."]}}